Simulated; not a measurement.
{"film": "amorphous InGaZnO₄ of low density (5.53 g/cm³)", "defect": "one added H", "method": "Plane-wave PAW DFT in VASP 6.6.1, with the potentials In_d, Ga_d_GW, Zn, O and H, at 450 eV, in a periodic amorphous cell of about 72 metal atoms, made self-consistent at the one k-point (¼, ¼, ¼). Each run begins with a rough one in PBEsol, which in a charged cell gives a BRMIX warning, as it starts from neutral atoms. Every run is a single point at a structure that r²SCAN relaxed in our DFT code, in a cell that a learned potential had quenched. A defect's structure is a minimum from a search about one site. It needn't be the lowest there, nor its charge the stable one. The cell has one defect for about 100 O, and a uniform background cancels any charge. Its O are matched to the perfect film's by the least movement, which also names any vacant site, and a distance from the defect is from the nearest of that site and its H. r²SCAN and LAK are meta-GGAs, and HSE06 is a screened hybrid. A shift is a core electron's binding energy, as XPS sees it, less its element's mean in the perfect cell. An initial-state shift has no hole, and is that of the depth of r²SCAN's 1s level, for the metals too. A shift with the hole comes from the cost in total energy of taking an electron from one atom's O 1s, In 3d, Ga 2p or Zn 2p shell and out of the cell, while the valence electrons relax, without spin, and the atoms and the other core electrons are held. That cost less the 1s level's depth is set against its mean over eight O, or two atoms of that metal, drawn at random from the perfect cell, and the difference is added to the initial-state shift. A defect's cell is aligned with the perfect one on the levels of the half of the atoms that lie furthest from the defect. The atoms described are any hydroxyl's O, the nearest metal to any H on metal and, where electrons are trapped, the nearby metal or pair of metals whose spheres gain most s electrons in r²SCAN. Beside an H, those must also match the metals that hold the electrons in our DFT code. If that leaves no O or no metal, the most changed one is added, which is that within 4 Å whose 1s level the defect moves most, up or down. In, Ga and Zn count as bonded to O within 2.65, 2.35 and 2.5 Å, and to H within 2.45, 2.2 and 2.25, and H to O within 1.3.", "film's_making": "The film is modelled by 8 cubic, periodic and stoichiometric cells of 168 atoms, with no surface and no hydrogen of their own. A learned potential cooled each from a melt, at 10 K/ps from 1,900 to 700 K, in a swollen box that it then released, which left it less dense, with wider voids. r²SCAN relaxed the cells to zero pressure, though a cube keeps a shear stress of about 1 GPa, and aged them: it put a vacancy (neutral, and +2) or a proton at each O, or a hydride beside each metal atom, relaxed, undid that and relaxed again, and kept any form that was over 0.04 eV lower with no O–O or metal–metal bond. A wider search can still find lower ones. A sputtered or ALD film isn't made so, and its structure may differ.", "known_errors": "An initial-state shift can have the wrong sign beside a defect: in our first 450 or so defects, r²SCAN's hole added 0.4 to 1.0 eV at a hydroxyl, and took 0.3 to 1.0 eV from a metal with trapped electrons, 0.2 ± 0.1 from a hydride's metal and 0.1 ± 0.2 from an O beside a vacancy. Beside a charged defect that was alone, with no free carriers, the shifts would be roughly 0.2 eV higher for each positive charge and lower for each negative one, which can be 100% of them, and that isn't added. The few drawn atoms leave the zero of the shifts with a hole unsure by about 0.04 eV, or 8% of a shift of 0.5 eV. In five defects' cells, a cutoff of 600 eV or four k-points moved r²SCAN's shifts by at most 0.01 eV, or 2% of their mean size. Between gases, such shifts were within about 5% of those of PySCF with all electrons, though each metal had only two or three gases. No larger cell was tried, and no second code has repeated a film.", "lab_check": "Against hydroxyls' measured O 1s shifts in eight crystalline hydroxides and oxyhydroxides, r²SCAN's were 14% (0.16 eV) off on average, mostly too small, which passes our bar of 25%. LAK's and HSE06's were 12% off. In amorphous InGaZnO₄, ZnGa₂O₄ and ZnAl₂O₄, seven separations of O 1s from a metal's line, less the same in that metal's own oxide, were 92% (0.23 eV) off in r²SCAN, which misses that bar, though the sources themselves scatter by 0.1 to 0.3 eV. The shifts of metal–metal bonds in GaSe and InSe had the right sign and were 33% too small, but are too few for a test. No shift at a vacancy or a hydride was checked.", "series": "XPS shifts: added H atoms in amorphous InGaZnO₄ of low density (5.53 g/cm³)", "cell": {"name": "cell 5, site 166", "atoms_with_no_defect": "In24 Ga24 Zn24 O96", "side_Å": 13.09, "film's_density_g/cm³": 5.53}, "charge": "−1", "hydrogen_is": "a hydroxyl", "atoms_within_4_Å_of_the_defect_or_described_below,_by_their_numbers_in_this_cell,_xyz_in_Å": "H 168: 0.00 0.00 0.00; O 141: -0.63 -0.75 0.17; O 166: 1.06 1.33 0.51; Zn 69: -1.48 0.04 1.72; Zn 52: 0.57 -2.22 -0.78; O 77: -0.58 -1.38 -2.38; O 112: 2.28 -1.34 -1.08; O 79: -1.81 1.93 1.12; Ga 43: 1.72 0.94 2.23; In 17: -2.32 -1.44 -1.26; Zn 57: -0.01 2.77 1.22; Zn 53: -0.66 0.68 -2.91; Zn 59: 1.89 2.14 -1.12; O 97: 1.24 1.01 -2.66; O 145: -0.03 0.26 3.10; O 144: -1.45 2.29 -1.87; Ga 34: -2.65 1.99 -0.58; O 133: -3.39 0.32 -0.73; Ga 36: 2.67 -0.29 -2.53; O 80: -2.80 -2.61 0.45; In 16: 1.06 -4.20 1.15", "about_this_form": ["Its H is bonded as at charge +1, and metals nearby trap the two further electrons. Except in Ga-rich films with no In, such forms nearly always lie over their site's form at +1 in HSE06, even with the Fermi level at the conduction edge.", "The film doesn't go back once this defect is undone, so its changes include a lasting rearrangement."], "atoms": [{"line": "O 1s of atom 141", "is": "a hydroxyl's O", "neighbours_(and_how_many_O_each_metal_has)": "Zn at 1.94 Å (4 O), Zn at 2.12 Å (4 O), In at 2.32 Å (5 O); H at 0.995 Å", "from_the_defect_Å": 0.99, "in_the_perfect_film": "Zn at 1.96 Å (4 O), Zn at 1.98 Å (4 O), In at 2.06 Å (5 O)", "moved_from_there_Å": 2.55, "initial-state_shift_in_r²SCAN_eV": 0.26, "of_which_the_change_from_the_perfect_film_eV": 0.97, "shift_with_the_hole_eV": {"r²SCAN": 0.58, "LAK": 0.65, "HSE06": 0.55}}, {"line": "In 3d of atom 16", "is": "a metal with a share of the trapped electrons", "neighbours": "O at 2.13, 2.23 and 2.30 Å; nearest metal Zn at 2.82 Å", "from_the_defect_Å": 4.48, "in_the_perfect_film": "O at 2.06, 2.09, 2.13, 2.24 and 2.32 Å; nearest metal Zn at 3.03 Å", "moved_from_there_Å": 0.2, "s_electrons_gained_in_r²SCAN": 0.22, "initial-state_shift_in_r²SCAN_eV": 0.2, "of_which_the_change_from_the_perfect_film_eV": 0.0, "shift_with_the_hole_eV": {"r²SCAN": -0.45, "LAK": -0.41, "HSE06": -0.52}}], "other_atoms_within_4_Å": {"columns": "the atom (and its neighbours), its distance from the defect in Å, its initial-state shift in r²SCAN, and the change in that from the perfect film, in eV", "rows": ["O 166 (GaZn2, was GaZn3) 1.77 -0.37 -0.72", "Zn 69 (4 O, was 3 O) 2.27 -0.10 -1.21", "Zn 52 (4 O) 2.42 0.28 0.31", "O 77 (InZn3) 2.81 -0.36 -0.77", "O 112 (GaZn2, was GaZn3) 2.86 -0.31 0.16", "O 79 (InGaZn2) 2.87 0.35 -0.40", "Ga 43 (5 O) 2.97 -0.03 -0.19", "In 17 (5 O, was 4 O) 3.01 0.05 -0.30", "Zn 57 (4 O) 3.03 0.04 -0.40", "Zn 53 (5 O) 3.06 -0.32 -0.02", "Zn 59 (5 O) 3.07 -0.21 -0.34", "O 97 (GaZn3) 3.10 -0.73 -0.01", "O 145 (InGaZn2) 3.11 -0.19 -0.20", "O 144 (Ga2Zn) 3.29 0.18 -0.13", "Ga 34 (4 O) 3.36 0.13 -0.21", "O 133 (In2Ga) 3.48 0.29 -0.24", "Ga 36 (5 O) 3.69 -0.30 0.05", "O 80 (InGaZn) 3.86 -0.12 -0.32"]}, "initial-state_shifts_in_r²SCAN_of_the_cell's_95_O_other_than_a_hydroxyl's": {"mean_change_from_the_perfect_film_of_the_9_within_4_Å_eV": -0.29, "greatest_eV": {"here": 0.93, "at_the_same_sites_in_the_perfect_film": 0.98}, "number_over_+0.8_eV": {"here": 3, "at_the_same_sites_in_the_perfect_film": 4}}, "rough_addition_to_the_shifts_beside_the_defect_if_it_were_alone,_with_no_background_or_free_carriers,_as_a_point_charge_in_the_film's_calculated_static_permittivity_eV": -0.24, "mean_seconds_for_one_hole_on_16_vCPUs,_with_the_last_two_starting_from_r²SCAN's_orbitals": {"the start in PBEsol": 260, "r²SCAN": 439, "LAK": 459, "HSE06": 2620}, "run_times": ["r²SCAN ground state, with core levels and field gradients, in VASP, 2 runs (168 to 169 atoms): 653 to 769 s each on 16 vCPUs (Intel Xeon).", "single points with a core hole in r²SCAN, then LAK, then HSE06, in VASP, 2 runs (169 atoms): 3,636 to 3,922 s each on 16 vCPUs (AMD EPYC, Intel Xeon).", "LAK ground state, with core levels and field gradients, in VASP (169 atoms): 726 s on 16 vCPUs (Intel Xeon).", "HSE06 ground state, with core levels and field gradients, in VASP (169 atoms): 2,513 s on 16 vCPUs (Intel Xeon)."]}